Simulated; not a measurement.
{"formula": "Hf2MnCoIr2Al2", "space_group": "P-4m2", "property": "plasma frequency and Fermi velocity", "method": {"name": "r²SCAN", "program": "The DFT code and BoltzTraP2 26.3.1", "known_error": "In our tests on 28 metals, its plasma frequencies missed the measured ones by 13% in the median and were mostly too high, most of all in the magnets Fe and FeSn, at 1.7 and 2.6 times the measured."}, "notes": ["BoltzTraP2 interpolated the bands from 168 irreducible k-points. The sums over the Fermi surface are at 300 K, without spin–orbit coupling. The plasma frequency is Drude's, unscreened. All electrons are taken to have one mean free path λ, which isn't calculated. Correlations that make electrons heavier are left out.", "These are the figures of the magnetic order that is given, and can change much with that order.", "The remaining notes are on the crystal's structure and ground state.", "r²SCAN puts the magnetic metals Cr, Fe and Co too low in energy beside many of their compounds, so one that has been made can seem unstable, most of all where that element is among its competing phases.", "r²SCAN can give a metal moments that are too large, or that the real one lacks, and can choose the wrong order."], "structure": {"cell": {"a": 4.395, "c": 6.344}, "sites": [["Hf", "2g", 0, 0.5, 0.2568], ["Mn", "1a", 0, 0, 0], ["Co", "1c", 0.5, 0.5, 0.5], ["Ir", "1b", 0.5, 0.5, 0], ["Ir", "1d", 0, 0, 0.5], ["Al", "2g", 0, 0.5, 0.7417]], "relaxed_in": "r²SCAN", "starting_structure": "a calculated one from the Open Quantum Materials Database"}, "values": {"plasma_frequency_eV": 2.6, "rms_fermi_velocity_1e5_m_per_s": 3.73, "resistivity_times_mean_free_path_1e-16_ohm_m2": 32.4, "lowest_plasma_frequency_eV": 2.59, "highest_plasma_frequency_eV": 2.6, "resistivity_times_mean_free_path_along_best_axis_1e-16_ohm_m2": 32.3, "resistivity_times_mean_free_path_along_worst_axis_1e-16_ohm_m2": 32.5, "spin_polarisation_of_current_percent": 77}, "ground_state": {"method": "r²SCAN", "program": "dft", "energy_above_hull_meV_per_atom": 34, "magnetic_order": "ferrimagnetic"}, "notes_on_the_results": {"notes": ["The plasma frequency is 2.60 eV in the ab plane and 2.59 along c, with a root mean square of 2.60.", "The resistivity times λ is 32.5 × 10⁻¹⁶ Ω m² in the ab plane and 32.3 along c, with a harmonic mean of 32.4.", "The mean plasma frequency is 2.45 eV for the majority spin and 0.87 eV for the minority spin, which add in squares. In these sums the two spins have 0.14 and 0.15 states per eV and atom, with root-mean-square velocities of 5.09 and 1.73 × 10⁵ m/s. With one relaxation time, the current's spin polarisation is 77%, in favour of the majority spin."]}, "run_times": {"this_property": ["r²SCAN single point with band energies, 3 runs (8 atoms, 720 k-points, spin-polarised): from 18 s (bands at 72 k-points) to 43 s (bands at 320 k-points) on 16 vCPUs (AMD EPYC), summing to 88 s.", "BoltzTraP2, band interpolation and Boltzmann transport, 2 runs (8 atoms, 7 bands): 6 s (72 irreducible k-points) and 6 s (168 irreducible k-points) on 4 vCPUs (AMD EPYC).", "Together these used 24 vCPU-minutes."]}}